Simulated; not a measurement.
{"film": "amorphous In–Ga–Zn oxide (In:Ga:Zn = 1:4:1)", "defect": "one N in place of an O", "series": "N atoms in place of O in amorphous In–Ga–Zn oxide (In:Ga:Zn = 1:4:1), from site to site", "method": "Plane-wave PAW DFT in our DFT code, at the one k-point (¼, ¼, ¼) and at the film's own fixed lattice. r²SCAN found the structures, with the middle of a smooth cutoff at 330 eV in the searches and then at 540 eV. HSE06, DD-PBE0 and HISS are single points at those structures, at 510 eV. DD-PBE0 has 1/ε∞ = 0.294 of exact exchange, by the film's calculated ε∞, and HISS is a double range-separated hybrid. An even number of electrons was relaxed without spin, and then tested for a lower magnetic state in r²SCAN, but not in the hybrids. \"HSE06, relaxed\" is no single point, but has each structure converged again in HSE06. At each charge DFT relaxed starting structures about the site. Where a first round of those gave a form of the wanted sort, with an even number of electrons, a learned potential proposed more. The lowest form of that sort was taken, which needn't be the lowest in the cell. Where hops were searched, it then settled, step by step, into any lower minimum that it reaches with its charge kept, either over less than 0.2 eV or, if that minimum is no hop away, by a way no higher than its lowest hop. The film wasn't annealed about it. At −1 it's the ion N³⁻ at the chosen O's site, or within 2.5 Å of it. At 0 that N has one hole, and at +1 it's bonded to a neighbouring O, wherever the two then lie. A lone N with two holes, or one that is bonded to several O, wasn't searched. A single hole counts as trapped if two atoms have at least 0.45 of its spin in r²SCAN, by Hirshfeld's moments. r²SCAN tends to spread a hole, and to distort the film too little about it. It may find none where a hybrid would, and the hybrids' single points may bind one too weakly. That, or a missed form, would make the correlation energy U too low. A formation energy has the Fermi level at the same method's conduction edge, counts N from ½N₂ and O from ½O₂ at rest, and has Kumagai and Oba's correction for a charge's images. A level (q/q′) is the Fermi level at which those charges' lowest forms tie. Unless they say otherwise, levels are counted from the same method's conduction edge in the perfect cell, with its atoms at rest, so a positive one is in the band. The valence edge is that cell's highest filled level, and a level under it means that the holes would rather be in the band. Two charges' forms may lie at different places, and what is calculated from both then includes the energy of that move. The edges are from a 2×2×2 mesh through Γ. Electrons that spread over more than a quarter of the atoms are the band's, and give no value. Atoms' charges and spins, lengths and harmonic wavenumbers are r²SCAN's, the last with all but the defect's own atoms held. A free energy adds the ideal gases, those atoms' modes and an O₂'s spin states, less the chosen O's three modes for each O of the film that those atoms include or replace, and no other change in the film's vibrations or edges. To see whether the glass itself had relaxed, each of r²SCAN's forms was undone and relaxed, which can miss a gain. A form one hop away wasn't, and may include one. It's the end of a hop that was recorded, and others may end lower. In, Ga and Zn count as bonded to O, F or N within 2.65, 2.35 and 2.5 Å, and to Cl within 0.35 more. Two anions are bonded within 2.1 Å, or 2.3 with Cl. A metal's count of O leaves out an added O₂. Its bond to O is broken or made if it passes that length by 0.15 Å on both sides. Coordinates are in Å from the middle of the defect's anions, or from the O that has most of a lone hole, as are a form's distances to the chosen site and to other forms. The film's change leaves out any atom that is added or taken out, with its bonds.", "film's_making": "The film is modelled by 8 cubic, periodic and stoichiometric cells of 174 atoms, with no surface and no hydrogen of their own. A learned potential cooled each from a melt, at 10 K/ps from 1,900 to 700 K, at no pressure. r²SCAN relaxed the cells to zero pressure, though a cube keeps a shear stress of about 1 GPa, and aged them: it put a vacancy (neutral, and +2) or a proton at each O, or a hydride beside each metal atom, relaxed, undid that and relaxed again, and kept any form that was over 0.04 eV lower with no O–O or metal–metal bond. A wider search can still find lower ones. A sputtered or ALD film isn't made so, and its structure may differ.", "known_errors": "At 30 sites of ten such defects in three compositions, r²SCAN's search was repeated with up to twice the starts and other random shakes. Of their 55 forms, 51 kept their energy within 0.05 eV. The other four differed by 0.3 to 0.5 eV (20 to 35% of r²SCAN's mean gap), two each way, so a search can miss a lower form. In cells four times as large, relaxed again in r²SCAN at the lower cutoff and with no new search, 55 formation energies moved by 0.13 eV, and 39 levels by 0.12 (root mean squares; both about 9% of that gap). Those of charged added O, of two holes and of two trapped electrons moved by up to 0.5. At the same structures, 16 r²SCAN levels differed in VASP by 0.04 eV, and 47 formation energies by 0.08 (root mean squares; 3 and 6% of that gap). From each method's conduction edge, 27 two-electron levels of added O, and of N, F or Cl in an O's place, lay on average 0.60 eV higher in r²SCAN than in the RPA with G₀W₀'s edge, and 0.42 higher in HSE06 (20 and 14% of G₀W₀'s gap). DD-PBE0's and HISS's differed from the RPA's by 2 and 4% of it (root mean squares).", "lab_check": "No energy or level of this defect in an amorphous film was compared with a measurement, so those and their trends with composition are unchecked. In crystals, the enthalpies of making Zn₃N₂, GaN and InN from their metals' oxides and N₂, with O₂ given off, were compared with measured ones, at 298 K and with r²SCAN's harmonic modes. HSE06's were 8% too low (0.39 eV for each N; a root mean square), which misses our bar of 0.2 eV, DD-PBE0's 8%, r²SCAN's 6% and HISS's 3%. HSE06's changes between metals were off by 22% of the measured changes, within our bar of 50%. In crystalline ZnO, the (0/−1) level's depth under the conduction edge was compared with a measured optical threshold. HSE06's was 45% too shallow (0.95 eV), which misses our bar of 0.3 eV, r²SCAN's 72%, DD-PBE0's 30% and HISS's 27%, though a threshold can overstate a level's depth. There HSE06 puts most of the neutral form's hole on N, as is observed. The level's change between oxides is unchecked. HSE06's gap of amorphous InGaZnO₄ is 21% under measured ones, and DD-PBE0's and HISS's are 8 to 9% over.", "cell": {"atoms": "In12 Ga48 Zn12 O102", "side_Å": 12.87, "film's_density_g/cm³": 5.53}, "site": "cell 4, site 112 (Ga2Zn), an O that was chosen at random, apart from its cell's others", "that_O_in_the_perfect_film": {"its_metals_(and_how_many_O_each_has)": "Ga at 1.81 Å (4 O), Ga at 1.87 Å (4 O), Zn at 1.94 Å (4 O)", "Bader_charge_e": -1.32, "electron's_potential_energy_over_the_mean_at_O_eV": -0.27, "atoms_within_3.5_Å_of_it_xyz": "O 0.00 0.00 0.00; Ga 0.70 1.52 0.69; Ga 0.31 -1.54 1.00; Zn -1.30 0.00 -1.44; O 1.99 -1.21 1.62; O 0.23 1.43 2.49; O 2.53 1.30 0.57; O -0.90 -1.36 2.43; O -0.89 1.82 -2.21; O -2.80 -1.00 -0.62; O -0.17 -3.05 0.15; O -0.84 -1.97 -2.20; O 0.01 3.19 0.36; Ga -1.22 0.38 2.99; Ga 3.28 -0.45 0.55"}, "cell's_gap_eV": {"r²SCAN": 1.89, "HSE06": 3.02, "DD-PBE0": 4.16, "HISS": 3.99, "HSE06, relaxed": 3.07}, "calculated_static_permittivity_in_the_correction": 11.9, "charges": [{"charge": "+1", "starting_structures": "33, of which 2 shared their charge with a band, or had no bond to hold it", "it_is": "N bonded to an O", "bonds": ["O–N at 1.505 Å"], "its_anions": [{"atom": "O", "its_metals_(and_how_many_O_each_has)": "Ga at 1.88 Å (4 O), Zn at 2.05 Å (4 O)", "Bader_charge_e": -0.89}, {"atom": "N", "its_metals_(and_how_many_O_each_has)": "Zn at 1.85 Å (2 O), Ga at 1.85 Å (3 O)", "Bader_charge_e": -0.83}], "from_the_chosen_site_Å": 2.0, "film's_change": {"furthest_move": "Ga by 1.07 Å", "move_over_0.5_Å": "1 Ga, 1 O and 1 Zn", "bonds_broken": "2 Ga–O and 1 Zn–O", "bonds_made": "1 Ga–O"}, "atoms_within_3.5_Å_xyz": "O -0.22 0.54 -0.48; N 0.22 -0.54 0.48; Zn -1.09 -1.84 0.41; Ga 0.83 0.29 2.02; Ga -0.28 2.30 0.15; Zn 0.47 0.29 -2.40; O 0.27 2.07 1.92; O 0.69 -1.59 -2.77; O -1.04 1.66 -2.63; O 2.68 0.01 2.08; O -3.36 -0.19 -0.85; O 1.20 3.25 -0.43", "its_own_atoms'_wavenumbers_cm⁻¹": [821, 788, 552, 381, 302, 217], "highest_filled_Kohn–Sham_level,_where_it's_over_the_valence_edge_and_lies_at_the_defect,_from_the_conduction_edge_eV": {"r²SCAN": -0.89, "HSE06": -1.87, "DD-PBE0": -2.98, "HISS": -2.75, "HSE06, relaxed": -1.72}, "formation_energy_eV": {"r²SCAN": 5.8, "HSE06": 5.92, "DD-PBE0": 6.44, "HISS": 6.5, "HSE06, relaxed": 5.93}, "of_which_the_images'_correction_in_r²SCAN_eV": 0.07, "to_add_for_a_free_energy_eV": {"against": "1 bar of N₂ and 0.2 bar of O₂", "100 °C": -0.07}}, {"charge": "0", "starting_structures": "7, of which 1 shared their charge with a band, or had no bond to hold it", "its_anions": [{"atom": "N", "its_metals_(and_how_many_O_each_has)": "Ga at 1.87 Å (3 O), Ga at 1.92 Å (3 O), Zn at 1.94 Å (3 O)", "Bader_charge_e": -1.15, "spin": 0.79}], "atoms_with_at_least_0.1_of_the_hole's_spin": [{"atom": "N", "its_metals_(and_how_many_O_each_has)": "Ga at 1.87 Å (3 O), Ga at 1.92 Å (3 O), Zn at 1.94 Å (3 O)", "Bader_charge_e": -1.15, "spin": 0.79, "is_the_defect's_own_atom": true}], "from_the_chosen_site_Å": 0.07, "film's_change": {"furthest_move": "Zn by 0.10 Å"}, "atoms_within_3.5_Å_xyz": "N 0.00 0.00 0.00; Ga 0.76 1.54 0.73; Ga 0.39 -1.58 1.03; Zn -1.33 0.03 -1.41; O 0.28 1.44 2.53; O -0.83 -1.37 2.46; O 2.07 -1.25 1.66; O 2.60 1.29 0.62; O -0.87 1.87 -2.21; O -2.80 -1.03 -0.60; O -0.80 -2.02 -2.17; O -0.09 -3.10 0.20; O 0.09 3.22 0.39; Ga -1.15 0.36 3.03; Ga 3.35 -0.46 0.59; O -2.69 0.64 2.09", "formation_energy_eV": {"r²SCAN": 4.63, "HSE06": 4.71, "DD-PBE0": 4.72, "HISS": 4.78, "HSE06, relaxed": 4.7}}, {"charge": "−1", "starting_structures": "22", "it_is": "a nitride ion", "its_anions": [{"atom": "N", "its_metals_(and_how_many_O_each_has)": "Ga at 1.80 Å (3 O), Ga at 1.84 Å (3 O), Zn at 1.87 Å (3 O)", "Bader_charge_e": -1.6}], "from_the_chosen_site_Å": 0.24, "film's_change": {"furthest_move": "Zn by 0.53 Å", "move_over_0.5_Å": "1 Zn", "bonds_broken": "1 Zn–O", "bonds_made": "1 Zn–O"}, "atoms_within_3.5_Å_xyz": "N 0.00 0.00 0.00; Ga 0.83 1.43 0.71; Ga 0.41 -1.53 0.94; Zn -1.45 0.24 -1.16; O 0.39 1.45 2.57; O -0.68 -1.47 2.54; O 2.13 -1.32 1.68; O 2.71 1.22 0.69; O -0.76 1.95 -2.22; O -2.80 -1.15 -0.55; O 0.04 -3.16 0.24; Ga -0.99 0.29 3.00; O 0.27 3.20 0.43; O -0.68 -2.30 -2.18; O -2.63 0.53 2.20", "its_own_atoms'_wavenumbers_cm⁻¹": [786, 751, 217], "highest_filled_Kohn–Sham_level,_where_it's_over_the_valence_edge_and_lies_at_the_defect,_from_the_conduction_edge_eV": {"r²SCAN": -0.76, "HSE06": -1.65, "DD-PBE0": -2.73, "HISS": -2.43, "HSE06, relaxed": -1.71}, "formation_energy_eV": {"r²SCAN": 3.88, "HSE06": 3.64, "DD-PBE0": 3.18, "HISS": 3.38, "HSE06, relaxed": 3.6}, "of_which_the_images'_correction_in_r²SCAN_eV": 0.14, "to_add_for_a_free_energy_eV": {"against": "1 bar of N₂ and 0.2 bar of O₂", "100 °C": -0.06}}], "between_the_charges'_forms_in_r²SCAN_Å": {"+1 and 0": 2.0, "+1 and −1": 1.9, "0 and −1": 0.2}, "levels_from_the_conduction_edge_eV": {"(+1/−1)": {"r²SCAN": -0.96, "HSE06": -1.14, "DD-PBE0": -1.63, "HISS": -1.56, "HSE06, relaxed": -1.17}, "(+1/0)": {"r²SCAN": -1.17, "HSE06": -1.21, "DD-PBE0": -1.72, "HISS": -1.72, "HSE06, relaxed": -1.23}, "(0/−1)": {"r²SCAN": -0.74, "HSE06": -1.07, "DD-PBE0": -1.53, "HISS": -1.4, "HSE06, relaxed": -1.1}}, "those_levels_over_the_valence_edge_eV": {"(+1/−1)": {"r²SCAN": 0.93, "HSE06": 1.88, "DD-PBE0": 2.54, "HISS": 2.43, "HSE06, relaxed": 1.9}, "(+1/0)": {"r²SCAN": 0.72, "HSE06": 1.81, "DD-PBE0": 2.44, "HISS": 2.27, "HSE06, relaxed": 1.84}, "(0/−1)": {"r²SCAN": 1.14, "HSE06": 1.95, "DD-PBE0": 2.63, "HISS": 2.59, "HSE06, relaxed": 1.97}}, "correlation_energy_U,_the_second_electron's_level_less_the_first's_eV": {"r²SCAN": 0.43, "HSE06": 0.14, "DD-PBE0": 0.19, "HISS": 0.32, "HSE06, relaxed": 0.13}, "stablest_of_these_charges_at_the_conduction_edge,_before_any_hop": {"r²SCAN": "−1", "HSE06": "−1", "DD-PBE0": "−1", "HISS": "−1", "HSE06, relaxed": "−1"}, "those_methods_agree_on_it": true, "formation_energy_of_this_site's_bare_vacancy,_before_any_settling_elsewhere,_by_charge_eV": {"+2": {"r²SCAN": 4.09, "HSE06": 4.25, "DD-PBE0": 5.21, "HISS": 5.09, "HSE06, relaxed": 4.3}, "0": {"r²SCAN": 3.83, "HSE06": 3.67, "DD-PBE0": 3.75, "HISS": 4.07, "HSE06, relaxed": 3.66}}, "energy_of_filling_it_from_½N₂,_with_electrons_at_the_conduction_edge_eV": {"from charge 0 to −1": {"r²SCAN": 0.05, "HSE06": -0.03, "DD-PBE0": -0.57, "HISS": -0.69, "HSE06, relaxed": -0.06}, "from charge +2 to −1": {"r²SCAN": -0.21, "HSE06": -0.61, "DD-PBE0": -2.02, "HISS": -1.71, "HSE06, relaxed": -0.7}}, "repeats": [{"method": "Exact exchange with RPA correlation in our DFT code, on r²SCAN's orbitals, with a screening cutoff of 200 eV and at the same k-point and structures. The program warns of so coarse a mesh, but in one InGaZnO₄ cell a 2×2×2 one moved a level and two barriers of vacancies or H by under 0.01 eV (about 1% of a barrier). The gap and the edge are G₀W₀'s, on r²SCAN, with a 2×2×2 mesh and a screening cutoff of 100 eV, and the images' correction is r²SCAN's.", "cell's_gap_eV": 3.56, "level_(+1/−1)_from_the_conduction_edge_eV": -1.66}], "note_on_the_runs": "A run of rough relaxations has up to four, with the time of all and the steps of the longest.", "run_times": ["rough r²SCAN relaxations of a search, in our DFT code, 25 runs (174 atoms): 73 to 882 s each on 4 vCPUs (AMD EPYC, Intel Xeon).", "relaxations with a learned potential, and not DFT, 2 runs (174 atoms): 4 to 8 s each on one shared H100.", "r²SCAN relaxation and single point, in our DFT code, 3 runs (174 atoms): 206 to 304 s each on 8 vCPUs (AMD EPYC).", "single points in HSE06, DD-PBE0, HISS, with the search for lower states, in our DFT code, 3 runs (174 atoms): 42 to 92 s each on one H100.", "HSE06 relaxation and single point, in our DFT code, 3 runs (174 atoms): 25 to 46 s each on one H100.", "r²SCAN force constants by finite differences, in our DFT code, 3 runs (174 atoms): 187 to 822 s each on 8 vCPUs (AMD EPYC, Intel Xeon).", "the molecule N₂ in each method, with its modes, in our DFT code (2 atoms): 301 s on 8 vCPUs (Intel Xeon).", "the molecule O₂ in each method, in our DFT code (2 atoms): 68 s on one H200.", "single point with r²SCAN, then GW, in our DFT code (174 atoms): 40 s on one H100.", "single point with r²SCAN, then the RPA, in our DFT code, 2 runs (174 atoms): 94 to 105 s each on one H100.", "rough r²SCAN relaxations of a search, in our DFT code (174 atoms): 8 s on one H200.", "r²SCAN relaxation and single point, in our DFT code (174 atoms): 13 s on one H200.", "single points in HSE06, DD-PBE0, HISS, with the search for lower states, in our DFT code (174 atoms): 36 s on one H200.", "HSE06 relaxation and single point, in our DFT code (174 atoms): 19 s on one H200.", "single points in r²SCAN, HSE06, DD-PBE0, HISS, with the search for lower states, in our DFT code (174 atoms): 114 s on one H200.", "single points in HSE06, with the search for lower states, in our DFT code (174 atoms): 37 s on one H200."]}